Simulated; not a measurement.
{"material": "amorphous B₅₂Al₄₈ oxide", "family": "silicate glasses and oxynitrides", "design": {"base": "B", "second": "Al", "second_percent": 48, "third": null, "third_percent": 0, "fourth": null, "fourth_percent": 0, "nitrogen": 0}, "nominal_atomic_percent": {"Al": 19.2, "B": 20.8, "O": 60.0}, "method": "One cell of this glass, which learned potentials quenched from the melt and DFT then relaxed. One cell's values scatter about the glass's. Springs kept the hot anions from pairing. So fast a quench leaves more disorder than a real glass has, and the composition may really crystallise or unmix. VASP then calculated the cells in r²SCAN+rVV10 at one k-point, without spin. A cell counts as relaxed if no force is over 0.15 eV/Å. A learned potential proposes how the ions follow a strain or a field, and directions in which it slides are pinned. That can leave one cell's modulus a fifth too high. The moduli are Voigt's averages, an upper bound. Neighbours are counted within 1.32 times the cation's usual distance to its three nearest anions, and their means are over the cations. The mean bond length averages each kind of bond's median. The formation energy is from the elements' crystals and molecules, whose runs had their own cutoff and k-meshes, with no correction. The electrons' responses are plain r²SCAN's. The spectrum is of independent electrons on a finer mesh, with the empty bands raised by HSE06's shift. Tauc's line is fitted where α is 30,000 to 200,000 per cm, and no gap is given where it ends well below the cells' lowest transitions. The index is at 633 nm, from ε∞ in a finite field, with that spectrum's dispersion.", "check_against_measurements": {"summary": "Against measurements on dense films and bulk glasses of oxides and oxynitrides, this method's mean error, and its root-mean-square error in a change, were: density 1% low and 5% (45 cases); Young's modulus 18% low and 21% (29 cases); index 1% high and 3% (34 cases); dielectric constant κ 3% low and 37% (76 cases); Tauc gap 13% low and 23% (31 cases, and 1 with no value). Over amorphous materials of all sorts, they were 1% high and 2% for 50 bond lengths, and 1% high and 13% for 53 coordination numbers. No formation energy or thermal conductivity was compared.", "properties": {"density": {"bar": "met", "least_change_taken_as_resolved": "12%"}, "Young's modulus": {"bar": "missed, with an error in a change of 21% (23% among films), against a bar of 11% and 64% for predicting no change", "least_change_taken_as_resolved": "26%"}, "refractive index": {"bar": "missed, with an error in a change of 4.1% among films, against a bar of 3.5% and 19% for predicting no change", "least_change_taken_as_resolved": "7%"}, "dielectric constant κ": {"bar": "missed, with an error in a change of 37% (45% among films), against a bar of 15% and 90% for predicting no change", "least_change_taken_as_resolved": "57%"}, "Tauc gap": {"bar": "missed, with an error in a change of 23%, against a bar of 9% and 39% for predicting no change", "least_change_taken_as_resolved": "26%"}, "mean bond length": {"bar": "missed, with an error in a change of 2.7% among films, against a bar of 2% and 22% for predicting no change", "least_change_taken_as_resolved": "4%"}, "mean coordination number": {"bar": "missed, with an error in a change of 13% (15% among films), against a bar of 10% and 69% for predicting no change", "least_change_taken_as_resolved": "17%"}}}, "atoms_in_the_cell": {"Al": 19, "B": 21, "O": 60}, "density_g_per_cm3": 2.215, "youngs_modulus_gpa": 58.049, "mean_coordination": 3.675, "mean_bond_length_angstrom": 1.613, "formation_energy_ev_per_atom": -2.802, "static_dielectric_constant": 4.751, "refractive_index": 1.514, "tauc_gap_ev": 6.519, "bulk_modulus_gpa": 37.506, "shear_modulus_gpa": 23.368, "electronic_dielectric_constant": 2.265, "hse06_gap_between_levels_at_gamma_ev": 5.715, "failures": [], "structure_from_the_learned_potential": {"cubic_cell_side_angstrom": 10.825, "positions_angstrom": {"Al": [[1.916, 8.478, 0.919], [9.574, 3.546, 4.442], [5.084, 5.18, 3.653], [8.157, 8.053, 4.73], [3.806, 0.568, 3.895], [8.335, 0.203, 6.384], [6.114, 6.801, 6.197], [10.517, 7.186, 1.323], [3.202, 6.451, 9.734], [6.688, 2.378, 4.371], [5.512, 1.667, 6.871], [9.249, 1.657, 8.825], [7.324, 7.063, 2.12], [4.063, 4.959, 6.665], [8.858, 3.262, 0.395], [1.572, 2.352, 3.432], [0.289, 9.128, 3.808], [2.615, 5.461, 1.426], [4.395, 10.803, 0.593]], "B": [[6.385, 9.416, 10.049], [3.895, 1.841, 9.349], [0.696, 7.571, 9.354], [7.48, 4.324, 2.665], [9.84, 6.528, 7.728], [10.724, 7.042, 5.32], [2.284, 6.644, 5.408], [0.532, 4.748, 2.603], [5.974, 7.325, 10.558], [9.932, 0.917, 4.188], [6.58, 9.521, 6.493], [2.821, 9.022, 4.982], [0.097, 1.779, 0.199], [3.011, 4.131, 9.345], [6.077, 0.901, 2.135], [4.31, 2.709, 4.969], [8.37, 5.153, 9.228], [1.874, 0.335, 1.416], [7.253, 0.765, 10.613], [5.942, 5.794, 8.866], [8.19, 3.112, 6.796]], "O": [[10.328, 4.749, 3.446], [8.173, 1.734, 10.401], [1.952, 7.377, 8.923], [7.66, 3.878, 1.447], [6.992, 5.289, 9.522], [5.648, 5.674, 7.556], [7.918, 3.584, 3.779], [5.987, 7.119, 1.01], [6.839, 8.145, 9.832], [7.668, 6.662, 5.565], [5.121, 9.524, 10.524], [2.788, 4.774, 10.574], [3.104, 7.747, 5.447], [8.899, 6.851, 1.46], [10.722, 2.126, 4.086], [1.55, 9.489, 4.891], [5.087, 1.381, 5.064], [6.262, 0.842, 0.755], [2.163, 0.853, 2.649], [2.931, 7.109, 0.603], [3.044, 2.207, 4.422], [8.779, 5.771, 8.075], [10.701, 1.931, 9.708], [3.362, 5.094, 8.422], [2.698, 10.052, 1.032], [4.869, 1.499, 8.469], [10.281, 10.625, 3.574], [8.226, 2.888, 8.115], [5.011, 5.799, 5.273], [7.875, 9.374, 5.901], [10.357, 6.478, 6.471], [4.766, 0.456, 2.353], [3.828, 9.828, 4.58], [0.784, 5.775, 1.674], [1.079, 6.815, 4.7], [10.294, 2.556, 1.13], [7.261, 10.467, 9.853], [6.937, 1.306, 3.014], [5.057, 6.58, 9.687], [8.804, 1.095, 4.944], [10.376, 7.366, 8.671], [6.508, 0.064, 6.827], [0.709, 8.41, 2.243], [0.92, 0.717, 0.586], [6.737, 5.471, 2.932], [9.18, 4.525, 10.076], [5.781, 8.488, 6.687], [6.994, 2.592, 6.167], [0.503, 7.984, 10.697], [9.214, 3.629, 6.104], [2.985, 2.848, 9.029], [2.547, 5.466, 5.949], [9.332, 0.373, 7.718], [7.359, 8.326, 3.261], [3.786, 5.467, 2.628], [3.747, 1.304, 10.571], [5.191, 3.419, 4.018], [9.953, 7.995, 4.628], [1.573, 3.85, 2.55], [4.337, 3.211, 6.312]]}}, "structure_relaxed_by_dft": {"cubic_cell_side_angstrom": 10.841, "positions_angstrom": {"Al": [[1.942, 8.471, 0.938], [9.588, 3.558, 4.446], [5.095, 5.191, 3.662], [8.173, 8.068, 4.74], [3.804, 0.579, 3.89], [8.295, 0.233, 6.349], [6.141, 6.791, 6.204], [10.537, 7.207, 1.33], [3.244, 6.443, 9.769], [6.705, 2.385, 4.382], [5.507, 1.668, 6.878], [9.226, 1.719, 8.832], [7.34, 7.076, 2.139], [4.079, 4.971, 6.69], [8.873, 3.258, 0.411], [1.575, 2.361, 3.428], [0.272, 9.161, 3.799], [2.619, 5.45, 1.435], [4.398, 10.807, 0.598]], "B": [[6.38, 9.442, 10.029], [3.897, 1.84, 9.367], [0.731, 7.532, 9.389], [7.493, 4.335, 2.674], [9.872, 6.519, 7.748], [10.742, 7.061, 5.313], [2.283, 6.651, 5.428], [0.527, 4.767, 2.606], [6.008, 7.339, 10.565], [9.941, 0.927, 4.163], [6.577, 9.523, 6.493], [2.795, 9.044, 5.005], [0.078, 1.754, 0.204], [3.023, 4.122, 9.365], [6.083, 0.909, 2.14], [4.321, 2.722, 4.97], [8.406, 5.124, 9.236], [1.876, 0.323, 1.416], [7.247, 0.776, 10.609], [5.974, 5.795, 8.882], [8.196, 3.144, 6.814]], "O": [[10.333, 4.759, 3.446], [8.16, 1.758, 10.406], [1.987, 7.341, 8.951], [7.674, 3.88, 1.457], [7.029, 5.3, 9.537], [5.678, 5.681, 7.569], [7.93, 3.596, 3.792], [6.03, 7.142, 1.004], [6.852, 8.173, 9.828], [7.698, 6.671, 5.574], [5.114, 9.543, 10.514], [2.808, 4.769, 10.6], [3.091, 7.769, 5.475], [8.919, 6.866, 1.488], [10.744, 2.138, 4.094], [1.512, 9.495, 4.916], [5.087, 1.388, 5.067], [6.278, 0.824, 0.762], [2.162, 0.863, 2.645], [2.96, 7.102, 0.623], [3.05, 2.227, 4.41], [8.819, 5.74, 8.079], [10.682, 1.921, 9.729], [3.412, 5.078, 8.449], [2.713, 10.055, 1.044], [4.88, 1.518, 8.482], [10.299, 10.659, 3.536], [8.214, 2.981, 8.147], [5.018, 5.808, 5.283], [7.882, 9.4, 5.896], [10.374, 6.547, 6.487], [4.765, 0.471, 2.354], [3.796, 9.864, 4.595], [0.785, 5.793, 1.677], [1.082, 6.8, 4.703], [10.287, 2.513, 1.153], [7.244, 10.508, 9.826], [6.941, 1.314, 3.025], [5.088, 6.586, 9.704], [8.804, 1.099, 4.906], [10.416, 7.307, 8.731], [6.483, 0.054, 6.814], [0.716, 8.433, 2.249], [0.928, 0.697, 0.571], [6.746, 5.485, 2.941], [9.216, 4.516, 10.111], [5.798, 8.475, 6.699], [7.018, 2.564, 6.183], [0.537, 7.971, 10.73], [9.221, 3.636, 6.107], [2.96, 2.834, 9.056], [2.557, 5.479, 5.99], [9.277, 0.481, 7.681], [7.352, 8.342, 3.282], [3.789, 5.448, 2.641], [3.762, 1.3, 10.593], [5.216, 3.432, 4.025], [9.966, 8.012, 4.609], [1.572, 3.863, 2.545], [4.354, 3.223, 6.32]]}}, "run_times": ["melt and quench on the learned potential PET-MAD-S 1.6 (with VASP's single points, to correct its pressure), 6 runs (100 atoms): 4,226 to 9,264 s each on 4 vCPUs (AMD EPYC, Intel Xeon).", "r²SCAN+rVV10 relaxation in VASP, 6 runs (100 atoms): 205 to 340 s each on 16 vCPUs (AMD EPYC, Intel Xeon).", "r²SCAN response to a field in VASP, 4 runs (100 atoms): 858 to 3,098 s each on 16 vCPUs (AMD EPYC).", "r²SCAN+rVV10 force constants in VASP, 4 runs (100 atoms): 497 to 556 s each on 16 vCPUs (AMD EPYC, Intel Xeon).", "r²SCAN+rVV10 elastic constants in VASP, 6 runs (100 atoms): 532 to 1,058 s each on 16 vCPUs (AMD EPYC, Intel Xeon).", "HSE06 levels in VASP, 4 runs (100 atoms): 98 to 154 s each on 16 vCPUs (AMD EPYC).", "r²SCAN optical spectrum in VASP, 4 runs (100 atoms): 373 to 1,036 s each on 16 vCPUs (AMD EPYC).", "r²SCAN response to a field in VASP (again, by damped steps, as the Born charges had missed their sum rule) (100 atoms): 1,241 s on 16 vCPUs (AMD EPYC)."]}